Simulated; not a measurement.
{"formula": "CuSbOS", "space_group": "P4/nmm", "property": "refractive index and optical absorption", "method": {"name": "r²SCAN by independent particles, moved to HSE06's gap, without excitons, local fields, phonons or spin–orbit coupling", "program": "dft", "known_error": "In our tests on 54 crystals with direct gaps over 1.2 eV, it missed the refractive index measured below the gap by 3% on average, while Abbe numbers were about a quarter too high, and absorption near the edge was often only half the measured."}, "notes": ["If p, d or f levels of Sb form a band edge, spin–orbit coupling mixes them, which can brighten a weak or forbidden transition, though not one that parity forbids, and can shrink the spread between polarisations.", "The onsets share the error of HSE06's gap. In our tests on 80 compounds of Cu or Ag, HSE06 missed the measured gap by 0.35 eV on average, and was usually too narrow.", "The remaining notes are on the crystal's structure and ground state.", "r²SCAN puts Cu's and Ag's filled d levels too high, so such a compound's gap is typically 0.6 to 1.1 eV too narrow, and can close."], "caution": "Some of these results are doubtful; see the notes after them.", "structure": {"origin_choice": 2, "cell": {"a": 3.757, "c": 8.593}, "sites": [["Cu", "2a", 0.75, 0.25, 0], ["Sb", "2c", 0.25, 0.25, 0.3569], ["O", "2b", 0.75, 0.25, 0.5], ["S", "2c", 0.25, 0.25, 0.8286]], "relaxed_in": "r²SCAN", "starting_structure": "a calculated one from the Open Quantum Materials Database"}, "values": {"refractive_index_at_long_wavelengths": 3.35, "electronic_permittivity": 11.2, "refractive_index_at_589_nm": 4.32, "refractive_index_at_589_nm_by_polarisation": {"across c": 4.33, "along c": 4.31}, "birefringence_at_long_wavelengths": 0.156, "birefringence_at_589_nm": 0.022, "abbe_number": null, "onset_of_direct_absorption_at_1_per_μm_eV": 1.54, "onset_above_band_gap_eV": 0.48, "onset_of_direct_absorption_at_10_per_μm_eV": 2.11, "direct_absorption_at_589_nm_per_μm": 9.7, "efficiency_of_an_ideal_solar_cell_0.5_μm_thick_by_direct_absorption_percent": 18.7}, "ground_state": {"method": "r²SCAN", "program": "dft", "energy_above_hull_meV_per_atom": 116, "magnetic_order": "none"}, "notes_on_the_results": {"notes": ["Every transition is moved up by 0.65 eV, which makes the least direct gap 1.46 eV, as in HSE06. The band gap in HSE06 is 1.06 eV, and without phonons nothing is absorbed between the two.", "The transition across r²SCAN's least direct gap, at Z, is weak: its Kane energy 2|p|²/m is 0.99 eV, as a mean over polarisations (1.5 across c and 0.00 along c). That is summed over the 2 transitions within about 0.03 eV of the lowest. The first transition at that point whose mean Kane energy is 1 eV or more lies 1.87 eV higher.", "Some polarisation reaches 1 per μm at 1.50 eV, and at 1.88 eV all of them do, a spread of 0.38 eV. By axis, it is first reached at 1.50 eV across c and 1.88 eV along c.", "Up to 8 eV, the mean ε₂, smoothed by 0.1 eV, has peaks of 13 at 4.0 eV and 13 at 6.6 eV.", "Light of 589 nm lies above the direct gap, so the index there is the real part of a complex one, which we haven't tested and which can change fast with the wavelength. The mean index doesn't rise from 656 nm to 486, where it is 3.97 and 3.94, so it has no Abbe number.", "Sunlight (AM1.5G) offers 45.4 mA/cm² above the band gap of 1.06 eV, of which a film 500 nm thick on a mirror, with no reflection at its front, absorbs 27.1 by direct transitions. With only the radiative loss of a perfect absorber with that gap, a film's efficiency would be 18.7%. With so indirect a gap a real film also absorbs with a phonon's help, as silicon does, and could be far more efficient.", "Spin–orbit coupling, which is left out, narrows the least direct gap by 0.05 eV, and may move the onsets by as much."]}, "run_times": {"this_property": ["HSE06 single point with band energies (8 atoms, 128 k-points, bands at 2 k-points): 19 s on 16 vCPUs (AMD EPYC).", "r²SCAN single point with independent-particle optics (8 atoms, 256 k-points, 128-point k-mesh for the optics, 72 bands, k·p interpolation between the k-points): 38 s on 4 vCPUs (AMD EPYC).", "r²SCAN single point with independent-particle optics (8 atoms, 256 k-points, 1 k-point for the optics, 12 empty bands): 10 s on 4 vCPUs (AMD EPYC).", "Together these used 8.3 vCPU-minutes."]}}